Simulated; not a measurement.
{"formula": "BaGa2O4", "space_group": "Cc", "property": "lattice thermal conductivity", "of": {"temperature_K": 600}, "method": {"name": "the phonons' Boltzmann equation with three-phonon, four-phonon and isotope scattering, and wave-like tunnelling between branches, on forces from r²SCAN", "program": "The DFT code, phono3py 4.13 and FourPhonon 1.3, with our own scripts for the force constants", "known_error": "In our test of r²SCAN near 300 K on 7 crystals with such strongly damped phonons, it was typically a factor of 1.4 from the measured value, and mostly too low."}, "notes": ["The crystal is taken as perfectly ordered, and any mixing of its elements on one kind of site, as in a solid solution, would usually lower the conductivity, and greatly if their masses differ widely.", "The conductivity is a mean over directions, for the perfect lattice as it is at 0 K, whether or not that survives to this temperature.", "The force constants were fitted to the forces in 142 randomly displaced supercells, with Born charges found by perturbation theory with r²SCAN.", "The strongest bonds set the cubic forces' share, which says little of a loosely held atom.", "The carriers' medians are weighted by the heat that each mode carries, and that of the free path needn't be the product of the other two. These medians follow whichever modes still carry the heat, so more scattering can raise them.", "Branches are counted from the lowest at each wavevector.", "The phonons' mesh has 630 wavevectors, and a listed mode's share of the heat is that of all its equivalent wavevectors together. The modes nearest Γ also stand for the longer waves that the mesh misses, so their shares, and those of the lowest frequencies, depend on the mesh. The four-phonon rates are sampled at random, so the lifetime and share of a mode that is scattered mostly that way can be far off.", "Tunnelling between branches is in the conductivity, and is left out of the shares of the heat and of the medians.", "An element's sites are numbered in the order in which the structure lists them.", "Wavevectors q are in the reciprocal axes of the conventional cell.", "The remaining notes are on the crystal's structure and ground state.", "The gap in r²SCAN is typically 20 to 30% too narrow, by our tests."], "caution": "Some of these results are doubtful; see the notes after them.", "values": {"conductivity_W_per_m_K": 1.5, "conductivity_by_axis_W_per_m_K": {"a": 1.4, "b": 1.1, "c": 1.7}, "principal_conductivities_W_per_m_K": [1.1, 1.4, 1.9], "isotopically_pure_conductivity_W_per_m_K": 1.5, "conductivity_in_100_nm_grains_W_per_m_K": 1.2, "conductivity_by_axis_within_one_100_nm_grain_W_per_m_K": {"a": 1.2, "b": 0.92, "c": 1.4}, "frequency_below_which_heat_is_carried_in_100_nm_grains_cm-1": {"50%": 48, "90%": 243}, "percent_of_heat_by_the_lowest_three_branches_in_100_nm_grains": 63, "lattice_thermal_diffusivity_mm2_per_s": 0.61, "isochoric_heat_capacity_MJ_per_m3_K": 2.37, "heat_carriers": {"median_free_path_nm": 11, "median_speed_km_per_s": 2.2, "median_lifetime_ps": 5.0, "percent_of_heat_capacity_that_carries_half_the_heat": 0.65}, "frequency_below_which_heat_is_carried_cm-1": {"50%": 40, "90%": 189}, "percent_of_heat_by_frequency_cm-1": {"0 to 50": 62, "50 to 100": 15, "100 to 150": 8, "150 to 200": 5, "200 to 250": 1, "250 to 300": 2, "300 to 350": 2, "over 350": 4}, "percent_of_heat_by_branch": {"1": 19, "2": 27, "3": 24, "4": 4, "5": 2, "6": 2, "7 to 42": 23}, "modes_that_carry_the_most_heat": [{"branch": 3, "at": "q = (1/7, 0, −1/9)", "equivalent_wavevectors": 2, "frequency_cm-1": 36, "speed_km_per_s": 5.2, "lifetime_ps": 13, "percent_of_heat": 3.5}, {"branch": 3, "at": "q = (1/7, 1/5, −1/9)", "equivalent_wavevectors": 4, "frequency_cm-1": 40, "speed_km_per_s": 4.8, "lifetime_ps": 8.8, "percent_of_heat": 3.4}, {"branch": 3, "at": "q = (0, 1/5, 0)", "equivalent_wavevectors": 2, "frequency_cm-1": 16, "speed_km_per_s": 3.2, "lifetime_ps": 42, "percent_of_heat": 2.9}, {"branch": 2, "at": "q = (0, 0, 1/9)", "equivalent_wavevectors": 2, "frequency_cm-1": 22, "speed_km_per_s": 2.4, "lifetime_ps": 36, "percent_of_heat": 2.3}, {"branch": 1, "at": "q = (1/7, 0, −1/9)", "equivalent_wavevectors": 2, "frequency_cm-1": 12, "speed_km_per_s": 4.0, "lifetime_ps": 14, "percent_of_heat": 2.2}, {"branch": 2, "at": "q = (0, 1/5, 1/9)", "equivalent_wavevectors": 4, "frequency_cm-1": 25, "speed_km_per_s": 2.2, "lifetime_ps": 22, "percent_of_heat": 2.0}, {"branch": 2, "at": "q = (1/7, 0, −1/9)", "equivalent_wavevectors": 2, "frequency_cm-1": 17, "speed_km_per_s": 2.5, "lifetime_ps": 31, "percent_of_heat": 2.0}, {"branch": 3, "at": "q = (0, 1/5, 1/9)", "equivalent_wavevectors": 4, "frequency_cm-1": 40, "speed_km_per_s": 3.7, "lifetime_ps": 7.2, "percent_of_heat": 1.8}], "heat_capacity_weighted_anharmonic_linewidth_percent_of_frequency": 4.3, "cubic_forces_at_classical_thermal_displacements_percent_of_harmonic": 24, "four_phonon_percent_of_heat_carrying_phonons_scattering": 20, "tunnelling_percent_of_conductivity": 23}, "structure": {"cell": {"a": 7.554, "b": 13.227, "c": 5.887, "beta": 129.23}, "sites": [["Ba", "4a", 0, 0.1265, 0], ["Ga", "4a", 0.113, 0.4338, 0.7511], ["Ga", "4a", 0.3216, 0.2206, 0.8103], ["O", "4a", 0.1031, 0.2457, 0.4134], ["O", "4a", 0.2318, 0.4835, 0.5756], ["O", "4a", 0.2293, 0.3115, 0.9551], ["O", "4a", 0.3121, 0.0928, 0.9348]], "relaxed_in": "r²SCAN", "starting_structure": "a calculated one from the Alexandria database"}, "ground_state": {"method": "r²SCAN", "program": "dft", "energy_above_hull_meV_per_atom": 58, "magnetic_order": "none"}, "notes_on_the_results": {"notes": ["The direction of the lowest principal value lies along b.", "The conductivity would be 22% higher without four-phonon scattering, and 2% lower in the relaxation-time approximation.", "Our own correction for the longest sound waves, which phono3py's mesh samples poorly, gives 11% of the conductivity.", "The grains' walls are taken to scatter every phonon. The conductivity in grains includes 0.34 W/(m K) of tunnelling, which was calculated again with the walls' scattering added to the modes' widths. The values by axis within one grain include tunnelling.", "Tunnelling isn't calculated again for the mean values without four-phonon scattering and with one isotope of each element, but is held at 0.34 W/(m K).", "By the fitted force constants, the lowest optical mode at Γ is 57 cm⁻¹, with 69% of its kinetic energy on Ba and 22% on Ga (14% on Ga1); and the lowest mode of the waves that double the cell, at q = (1/2, 1/2, 1/2), is 26 cm⁻¹, with 54% of its kinetic energy on Ba, 29% on Ga (18% on Ga2 and 11% on Ga1) and 17% on O. Under 40 cm⁻¹ the fit can be off by tens of cm⁻¹, and can hide a weak instability. A mode can be low because its atoms are heavy, so these shares needn't show which atom is held most loosely.", "At 600 K its phonons are strongly damped. Heat then also shifts their frequencies, which is left out, and can change the value by a third or more.", "A separate calculation of its harmonic spectrum, by frozen waves, found no imaginary mode at its own wavevectors.", "The remaining notes are on the crystal's structure and ground state.", "The crystal lies 58 meV per atom above another structure of this formula, one built by analogy with a form of BaFe₂O₄, in space group Cmc2_1."]}, "run_times": {"this_property": ["Drawing of randomly displaced supercells: 3 s on 4 vCPUs (AMD EPYC).", "r²SCAN single point, 82 runs: from 5 s (56 atoms, 6 k-points) to 15 s (70 atoms, 9 k-points) on 16 vCPUs (AMD EPYC), summing to 13 min.", "r²SCAN single point, 64 runs: from 11 s (42 atoms, 4 k-points) to 26 s (56 atoms, 4 k-points) on 4 vCPUs (AMD EPYC), summing to 19 min.", "r²SCAN DFPT permittivity and Born charges with their ground state (14 atoms, 36 k-points, further k-points of its own for the field's response): 19 s on 16 vCPUs (AMD EPYC).", "phono3py and FourPhonon, phonon Boltzmann transport with three-phonon scattering and randomly sampled four-phonon processes, after a fit of force constants to given forces (14 atoms, 630 three-phonon q-points): 10 min on 16 vCPUs (AMD EPYC).", "Together these used 7.7 vCPU-hours."]}}